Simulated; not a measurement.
{"formula": "SrHfS3", "space_group": "R3c", "property": "refractive index and optical absorption", "method": {"name": "r²SCAN by independent particles, moved to HSE06's gap, without excitons, local fields, phonons or spin–orbit coupling", "program": "dft", "known_error": "In our tests on 54 crystals with direct gaps over 1.2 eV, it missed the refractive index measured below the gap by 3% on average, while Abbe numbers were about a quarter too high, and absorption near the edge was often only half the measured."}, "notes": ["The onsets share the error of HSE06's gap. In our tests on 150 semiconductors to which it gave 1 to 4 eV, HSE06 missed the measured gap by 0.3 eV on average, and was up to about 1 eV too narrow in ionic ones.", "The remaining notes are on the crystal's structure and ground state.", "The gap in r²SCAN is typically 20 to 30% too narrow, by our tests.", "With spin–orbit coupling a gap in r²SCAN is usually too narrow, so it needn't be nearer the real one than the gap without."], "caution": "Some of these results are doubtful; see the notes after them.", "structure": {"cell": {"a": 6.983, "c": 16.943}, "sites": [["Sr", "6a", 0, 0, 0], ["Hf", "6a", 0, 0, 0.2325], ["S", "18b", 0.0887, 0.3384, 0.3103]], "relaxed_in": "r²SCAN", "starting_structure": "a calculated one from the Alexandria database"}, "values": {"refractive_index_at_long_wavelengths": 2.64, "electronic_permittivity": 6.96, "refractive_index_at_589_nm": 2.98, "refractive_index_at_589_nm_by_polarisation": {"across c": 2.96, "along c": 3.01}, "birefringence_at_long_wavelengths": 0.011, "birefringence_at_589_nm": 0.048, "abbe_number": null, "onset_of_direct_absorption_at_1_per_μm_eV": 2.38, "onset_above_band_gap_eV": 0.07, "onset_of_direct_absorption_at_10_per_μm_eV": 2.65, "direct_absorption_at_589_nm_per_μm": 0, "efficiency_of_an_ideal_solar_cell_0.5_μm_thick_by_direct_absorption_percent": 14.6}, "ground_state": {"method": "r²SCAN", "program": "dft", "energy_above_hull_meV_per_atom": 51, "magnetic_order": "none"}, "notes_on_the_results": {"notes": ["Every transition is moved up by 0.51 eV, which makes the least direct gap 2.30 eV, as in HSE06. That is also its band gap.", "The transition across r²SCAN's least direct gap, at Γ, is allowed: its Kane energy 2|p|²/m is 1.67 eV, as a mean over polarisations (0.96 across c and 3.1 along c). That is summed over the 3 transitions within about 0.03 eV of the lowest.", "Some polarisation reaches 1 per μm at 2.33 eV, and at 2.44 eV all of them do, a spread of 0.11 eV. By axis, it is first reached at 2.44 eV across c and 2.33 eV along c.", "Up to 9 eV, the mean ε₂, smoothed by 0.1 eV, has peaks of 11 at 4.4 eV, 6.5 at 6.5 eV and 6.7 at 8.3 eV.", "The mean index rises by 0.5481 from 656 to 486 nm, for an Abbe number of 3.6, which doesn't count, since the crystal absorbs at or near those wavelengths.", "Sunlight (AM1.5G) offers 8.9 mA/cm² above the band gap of 2.30 eV, of which a film 500 nm thick on a mirror, with no reflection at its front, absorbs 7.9. With only the radiative loss of a perfect absorber with that gap, a film's efficiency would be 14.6%.", "Spin–orbit coupling, which is left out, narrows the least direct gap by 0.10 eV, and may move the onsets by as much.", "The remaining notes are on the crystal's structure and ground state.", "The crystal lies 51 meV per atom above another structure of this formula, one from OQMD in space group Pnma."]}, "run_times": {"this_property": ["HSE06 single point with band energies (10 atoms, 50 k-points, bands at 2 k-points): 29 s on 16 vCPUs (AMD EPYC).", "r²SCAN single point with independent-particle optics (10 atoms, 4×4×4 k-mesh, 119 bands, k·p interpolation between the k-points): 53 s on 4 vCPUs (AMD EPYC).", "r²SCAN single point with independent-particle optics (10 atoms, 4×4×4 k-mesh, 1 k-point for the optics, 38 empty bands): 14 s on 4 vCPUs (AMD EPYC).", "Together these used 12 vCPU-minutes."]}}